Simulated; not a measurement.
{"formula": "Na5ErMo4O16", "space_group": "I4_1/a", "property": "effective masses", "method": {"name": "r²SCAN without spin–orbit coupling or phonons, as the bare bands' conductivity masses, averaged over each edge's carriers at 300 K", "program": "Our DFT code and BoltzTraP2 26.3.1"}, "notes": ["A carrier's mass is the harmonic mean over directions.", "The distance to the next band is the least at one k-point, among the states within 0.1 eV of the edge.", "Real 4f levels, which are left out, can lie within the gap, and then take the place of a band edge.", "The remaining notes are on the crystal's structure and ground state.", "Er is calculated as trivalent, with its 4f electrons held in the core, so their moment and levels are left out. Its PAW file is pslibrary's, regenerated with an added f projector that was set by agreement with VASP.", "The gap in r²SCAN is usually too narrow, but the 4f levels that are left out, above all Pr's and Tb's, can really lie inside a wide gap, and make the real one narrower still."], "caution": "Some of these results are doubtful; see the notes after them.", "values": {"electron_mass_mₑ": 4.3, "electron_masses_by_direction_mₑ": {"in the ab plane": 3.6, "along c": 7.1}, "electron_density_of_states_mass_mₑ": 4.0, "effective_density_of_conduction_states_at_300_K_per_cm3": 2e+20, "conduction_bottom_at": "Γ", "distance_to_the_next_conduction_band_eV": 0.04, "hole_mass_mₑ": 13, "hole_masses_by_direction_mₑ": {"in the ab plane": 12, "along c": 14}, "hole_density_of_states_mass_mₑ": 13, "effective_density_of_valence_states_at_300_K_per_cm3": 1.1e+21, "valence_top_at": "Γ", "distance_to_the_next_valence_band_eV": 0.0}, "structure": {"origin_choice": 2, "cell": {"a": 11.342, "c": 11.294}, "sites": [["Na", "4a", 0, 0.25, 0.125], ["Na", "16f", 0.12, 0.0455, 0.8444], ["Er", "4b", 0, 0.25, 0.625], ["Mo", "16f", 0.0927, 0.0678, 0.364], ["O", "16f", 0.0309, 0.3977, 0.2755], ["O", "16f", 0.061, 0.3621, 0.7875], ["O", "16f", 0.0817, 0.428, 0.5607], ["O", "16f", 0.1802, 0.4654, 0.9791]], "relaxed_in": "r²SCAN", "starting_structure": "a calculated one from the Materials Project"}, "ground_state": {"method": "r²SCAN", "program": "our DFT code", "energy_above_hull_meV_per_atom": 0, "magnetic_order_without_4f_moments": "none"}, "notes_on_the_results": {"notes": ["Two bands meet at the valence top, to within 5 meV."], "on_the_method": {"known_error": "We have no test on bands as narrow as its electrons' and holes', whose masses depend strongly on the functional, and whose real carriers often hop as small polarons."}}, "run_times": {"this_property": ["Our DFT code, r²SCAN single point with band energies, 5 runs (52 atoms, 16 k-points): from 15 s (bands at 14 k-points) to 3.0 min (bands at 320 k-points) on 16 vCPUs (AMD EPYC), summing to 7.3 min.", "BoltzTraP2, band interpolation and Boltzmann transport (52 atoms, 27 bands, 123 irreducible k-points): 8 s on 4 vCPUs (Intel Xeon).", "Together these used 1.9 vCPU-hours."]}}